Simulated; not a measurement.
{"formula": "Zr3N4", "space_group": "I-43d", "property": "the gap in a hybrid whose share of exact exchange follows the crystal's screening", "method": {"name": "a dielectric-dependent hybrid, starting from the crystal as relaxed in r²SCAN", "program": "dft", "run_in": "DD-r²SCANH with spin–orbit coupling", "in_general": "DD-r²SCANH is r²SCAN with a share 1/ε∞ of exact exchange at every range. Elements beyond Ni bring spin–orbit coupling, except beside some lanthanides. Zero-point motion, narrowing wide gaps by up to 1 eV, is omitted. Allowing for both, over 39 solids (Riemelmoser et al., 2026, Nat. Commun. 17, 8323) its mean error was 0.1 eV for gaps under 4.5 eV and 0.4 above. HSE06 rivals it only below 2 eV. The DFT code gives the permittivity and the levels, and our own scripts find the band edges among them.", "caveats": ["This hybrid has no fitted number, but its authors chose r²SCAN as its base by agreement with measured band gaps, and this crystal may have been among those compared."]}, "notes": ["The DFT code calculated the crystal as relaxed in r²SCAN, with no atom moved, in the dielectric-dependent hybrid DD-r²SCANH, which here is r²SCAN with 8.9% exact exchange at every range.", "That share is the inverse of the electronic permittivity, which by perturbation theory in r²SCAN is 11.2."], "structure": {"cell": {"a": 6.776}, "sites": [["Zr", "12a", 0.375, 0, 0.25], ["N", "16c", 0.0647, 0.0647, 0.0647]], "relaxed_in": "r²SCAN", "starting_structure": "a measured one from the Crystallography Open Database"}, "values": {"band_gap_by_DD-r²SCANH_in_eV": 1.5, "excess_of_the_least_direct_gap_over_the_band_gap_by_DD-r²SCANH_in_eV": 0, "electronic_permittivity_by_r²SCAN": 11.24}, "notes_on_the_results": {"notes": ["Band gap in DD-r²SCANH, with spin–orbit coupling: 1.50 eV, direct, at Γ. Without the coupling the band gap is 1.53 eV."]}, "run_times": {"this_calculation": ["r²SCAN DFPT permittivity and Born charges with their ground state (14 atoms, 6×6×6 k-mesh, further k-points of its own for the field's response): 17 s on 16 vCPUs (AMD EPYC).", "r²SCAN-based global hybrid single point with band energies (14 atoms, 5×5×5 k-mesh, bands at 1 k-point): 34 s on 16 vCPUs (Intel Xeon).", "r²SCAN+SOC single point with band energies (14 atoms, 32 k-points, with a search for the band edges over many further k-points): 8 s on 16 vCPUs (AMD EPYC).", "r²SCAN-based global hybrid+SOC single point (14 atoms, 5×5×5 k-mesh): 3.9 min on 16 vCPUs (Intel Xeon).", "Together these used 78 vCPU-minutes."]}}